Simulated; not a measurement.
{"formula": "Y3Sc3RuTe2", "space_group": "P-62m", "property": "a calculation that gave no result", "of": {"calculation": "magnetocrystalline anisotropy", "settings": {"functional": "r2SCAN", "self-consistent": false}}, "method": {"name": "magnetocrystalline anisotropy, for the crystal as relaxed in r²SCAN", "program": "dft"}, "caution": "The crystal's structure or ground state is in some doubt; see the notes after the results.", "structure": {"cell": {"a": 7.982, "c": 4.014}, "sites": [["Y", "3f", 0.3909, 0, 0], ["Sc", "3g", 0.7732, 0, 0.5], ["Ru", "1a", 0, 0, 0], ["Te", "2d", "1/3", "2/3", 0.5]], "relaxed_in": "r²SCAN", "starting_structure": "a calculated one from the Open Quantum Materials Database"}, "ground_state": {"method": "r²SCAN", "program": "dft", "energy_above_hull_meV_per_atom": 0, "magnetic_order": "ferromagnetic", "kind_of_order_is_decided_in_this_method": false}, "notes_on_the_results": {"notes": ["The anisotropy is not settled, since the spins' response to spin–orbit coupling could not be solved.", "The remaining notes are on the crystal's structure and ground state.", "The magnetic order is undecided, since a rougher run with opposed spins, which are slight within the atomic spheres, ended near or below parallel spins and wasn't followed up. DFT often gives a metal weak moments that the real one lacks, so this one's may not be real."]}, "run_times": {"this_calculation": ["r²SCAN single point with force-theorem magnetic anisotropy, stopped by an error (9 atoms, 225 k-points, spin-polarised): 55 s on 16 vCPUs (AMD EPYC)."]}}